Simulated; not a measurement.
{"formula": "Sn2WO5", "space_group": "P2_1/c", "property": "electronic permittivity and Born charges", "method": {"name": "HSE06 perturbation theory, with the ions held, on the structure from r²SCAN+rVV10", "program": "dft", "known_error": "In our tests of HSE06 on 19 crystals without moments, the electronic permittivity was typically 2% from the measured one, and at worst 35% too low."}, "notes": ["Those differ slightly, which adds to the error of any difference between the runs, and can by itself fail a check.", "The indices and the reflectance, at normal incidence, hold well below the gap and above the vibrations, and the polarisability is by Clausius and Mossotti's relation. A single permittivity is a mean over directions, and the single index and the reflectance follow from the mean electronic permittivity. The principal indices are listed lowest first, and the birefringence is their spread.", "Tensors have x along a and y in the plane of a and b, and a Born tensor is that of the atom at its site's listed position, with a row for each direction of the field. An element's sites are numbered in the structure's order.", "The structure's stability wasn't tested in HSE06.", "The values leave out spin–orbit coupling.", "The remaining notes are on the crystal's structure and ground state.", "The gap in r²SCAN+rVV10 is typically 20 to 30% too narrow, by our tests."], "caution": "Some of these results are doubtful; see the notes after them.", "structure": {"cell": {"a": 7.943, "b": 13.651, "c": 10.61, "beta": 114.41}, "sites": [["Sn", "4e", 0.059, 0.1501, 0.1083], ["Sn", "4e", 0.1931, 0.0982, 0.7984], ["Sn", "4e", 0.2601, 0.6476, 0.041], ["Sn", "4e", 0.4036, 0.6019, 0.7297], ["W", "4e", 0.2243, 0.168, 0.4626], ["W", "4e", 0.4317, 0.6736, 0.3954], ["O", "4e", 0.0161, 0.2157, 0.4862], ["O", "4e", 0.1479, 0.0587, 0.3755], ["O", "4e", 0.1756, 0.2372, 0.2921], ["O", "4e", 0.2212, 0.7193, 0.4167], ["O", "4e", 0.3082, 0.1134, 0.6507], ["O", "4e", 0.3119, 0.1809, 0.0617], ["O", "4e", 0.3516, 0.5633, 0.3046], ["O", "4e", 0.3741, 0.7419, 0.2206], ["O", "4e", 0.4825, 0.119, 0.9201], ["O", "4e", 0.4856, 0.1773, 0.5161]], "relaxed_in": "r²SCAN+rVV10", "starting_structure": "a calculated one from the Materials Project"}, "values": {"electronic_permittivity": 5.08, "refractive_index": 2.25, "principal_refractive_indices": [2.12, 2.277, 2.357], "birefringence": 0.237, "reflectance_below_the_gap": 0.148, "electronic_polarisability_Å3_per_formula_unit": 18.0, "electronic_permittivity_tensor": [[5.19, 0, 0.02], [0, 4.49, 0], [0.02, 0, 5.55]], "born_charges_e": [{"site": "Sn1", "mean": 3.35, "tensor": [[4.3, 0.1, -0.53], [0.05, 2.62, -0.1], [-0.2, 0.11, 3.14]]}, {"site": "Sn2", "mean": 3.15, "tensor": [[2.98, -0.15, -0.22], [0.03, 3.9, 0.21], [-0.04, 0.37, 2.58]]}, {"site": "Sn3", "mean": 3.34, "tensor": [[4.1, 0.08, -0.5], [0.09, 2.78, -0.17], [-0.22, -0.06, 3.14]]}, {"site": "Sn4", "mean": 2.78, "tensor": [[2.76, 0.03, -0.27], [0.04, 2.81, 0.18], [-0.35, 0.52, 2.77]]}, {"site": "W1", "mean": 6.63, "tensor": [[6.82, 0.16, 0.29], [0.3, 4.83, -0.66], [-0.1, -1.33, 8.23]]}, {"site": "W2", "mean": 7.08, "tensor": [[7.31, 0.16, 0.21], [0.17, 5.58, -0.36], [-0.14, -1.15, 8.37]]}, {"site": "O1", "mean": -2.71, "tensor": [[-4.86, 0.61, 0.38], [0.53, -1.96, -0.47], [0.12, -0.73, -1.32]]}, {"site": "O2", "mean": -1.78, "tensor": [[-0.69, -0.41, -0.15], [-0.35, -2.67, -0.72], [-0.15, -0.94, -1.98]]}, {"site": "O3", "mean": -2.81, "tensor": [[-1.05, -0.4, 0.31], [-0.09, -3.01, 0.31], [0.42, 0.51, -4.38]]}, {"site": "O4", "mean": -2.78, "tensor": [[-4.98, 0.69, 0.43], [0.62, -2.02, -0.48], [0.21, -0.79, -1.35]]}, {"site": "O5", "mean": -2.79, "tensor": [[-2.65, -0.04, 0.3], [-0.16, -1.22, 1.03], [0.4, 1.2, -4.5]]}, {"site": "O6", "mean": -2.85, "tensor": [[-5.01, 0.14, -0.39], [0.23, -1.67, 0.26], [-0.29, 0.05, -1.89]]}, {"site": "O7", "mean": -2.26, "tensor": [[-0.98, -0.67, -0.05], [-0.74, -3.84, -0.87], [-0.06, -1.06, -1.98]]}, {"site": "O8", "mean": -2.75, "tensor": [[-1.03, -0.54, 0.28], [-0.13, -3.12, 0.44], [0.35, 0.66, -4.12]]}, {"site": "O9", "mean": -2.77, "tensor": [[-2.51, 0.15, 0.35], [-0.06, -1.21, -0.89], [0.37, -1.35, -4.59]]}, {"site": "O10", "mean": -2.82, "tensor": [[-4.53, -0.29, -0.44], [-0.35, -1.79, -0.23], [-0.34, 0, -2.13]]}]}, "ground_state": {"method": "r²SCAN+rVV10", "program": "dft", "energy_above_hull_meV_per_atom": 29, "magnetic_order": "none"}, "notes_on_the_results": {"notes": ["The field's k-mesh was a little too coarse. So HSE06's response is corrected by two thirds of the change that r²SCAN shows from that mesh to a converged one, since HSE06's electronic permittivity changed by about that share in our tests. Uncorrected, the mean electronic permittivity is 5.01."]}, "run_times": {"this_property": ["HSE06 single point (64 atoms, 6 k-points): 89 s on 16 vCPUs (AMD EPYC).", "HSE06 DFPT permittivity and Born charges with their ground state (64 atoms, 6 k-points): 71 min on 32 vCPUs (AMD EPYC).", "r²SCAN DFPT permittivity and Born charges with their ground state (64 atoms, 6 k-points): 9.7 min on 16 vCPUs (AMD EPYC).", "r²SCAN DFPT permittivity and Born charges with their ground state (64 atoms, 20 k-points, further k-points of its own for the field's response): 7 s on one H100 GPU.", "Together these used 41 vCPU-hours and 7 s of an H100."]}}